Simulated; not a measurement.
{"formula": "Al4Sb3As", "space_group": "P-43m", "property": "point defect", "of": {"defect": "O on Sb's site"}, "method": {"name": "HSE06 supercell at one k-point, with the atoms relaxed from where r²SCAN+rVV10 left them after a search in PBEsol, and corrected for its size, with r²SCAN+rVV10's changes of energy in a larger supercell of 96 atoms", "program": "VASP 6.6.1, with our DFT code for the band gap and the permittivities, and pydefect 0.10.1 for the correction", "known_error": "Twenty donors' levels were 0.13 eV from measured ones on average, but the eight deeper than 0.1 eV were 0.3 off and the worst 1.2; those tests had no larger supercell and no relaxation in the hybrid."}, "notes": ["Charges from +1 to −3 were calculated, in a supercell of 48 atoms whose images lie 10.5 Å apart. There, at one mean-value k-point, away from Γ, VASP relaxed 16 defect structures with PBEsol, and then, with r²SCAN+rVV10, the best at each charge that the defect held. A relaxation stops, often at its first step in the second functional, once it is predicted to gain under 4 meV more in the first or 8 meV in the second, and that gain is counted. One that runs out of steps may have up to 50 meV left. The size correction (after Kumagai and Oba) uses a static permittivity of 11.3.", "Only the nearest neighbours are listed, so longer bonds may be left out.", "The remaining notes are on the crystal's structure and ground state.", "Without spin–orbit coupling, a narrow gap in r²SCAN+rVV10 of a compound of Sb, Te, Hg or Tl can be too wide as well as too narrow.", "With spin–orbit coupling a gap in r²SCAN+rVV10 is usually too narrow, so it needn't be nearer the real one than the gap without."], "values": {"host_band_gap_eV": 1.44, "stable_charges": [1, -1], "transition_levels": [{"charges": "+1/-1", "above_valence_band_eV": 0.78, "below_conduction_band_eV": 0.65}]}, "structure": {"cell": {"a": 6.035}, "sites": [["Al", "4e", 0.2402, 0.2402, 0.2402], ["Sb", "3c", 0, 0.5, 0.5], ["As", "1a", 0, 0, 0]], "relaxed_in": "r²SCAN+rVV10", "starting_structure": "an ordered model of a disordered alloy, made by putting other elements into a structure from the Materials Project or the Crystallography Open Database and relaxing it with the learned potential PET-OMat"}, "ground_state": {"method": "r²SCAN+rVV10", "program": "our DFT code", "energy_above_hull_meV_per_atom": 25, "magnetic_order": "none"}, "notes_on_the_results": {"notes": ["VASP then relaxed the perfect cell and five of the defect's structures in HSE06, on the same lattice but without dispersion forces. The perfect cell's atoms moved by up to 0.01 Å, which gained 0.01 eV, and the defect's structures were given the same moves beforehand. The valence-band top is the perfect cell's highest level, moved by r²SCAN's step from its k-point to the true top. The gap of 1.44 eV is HSE06's by our DFT code on r²SCAN's structure, plus the 0.02 eV by which relaxing widened it at the cell's k-point. These values leave out spin–orbit coupling, which narrows the ground state's gap by 0.18 eV.", "With r²SCAN+rVV10, VASP also relaxed the states that are stable or nearly so in a larger supercell, of 96 atoms whose images lie 14.8 Å apart, and corrected them likewise. That changed their energies by −0.01 eV at +1, −0.09 eV at 0 and −0.12 eV at −1. HSE06 wasn't run in that cell, and its energies at those charges are given the same changes.", "As the Fermi level rises through the gap, the defect's charge goes from +1 to −1. (+1/−1) lies 0.78 eV above the valence-band top and 0.65 eV below the conduction-band bottom. It takes more than one electron at once (negative U), and there the charge 0 lies 0.12 eV higher.", "Counting from the valence-band top, the study from r²SCAN+rVV10's energies, in HSE06's gap of 1.42 eV on r²SCAN's structure, has (+1/−1) at 0.64 eV.", "At a charge of +1, it has 3 Al at 1.92 to 1.95 Å, where Sb had 4 Al at 2.65 Å, and lies 0.7 Å off the site. At a charge of −1, it has 3 Al at 1.84 to 2.03 Å, where Sb had 4 Al at 2.65 Å, and lies 0.9 Å off the site, and one Al atom has moved 1.2 Å towards the defect's site.", "The defect's own relaxation in HSE06 gained 0.01 eV at +1, 0.02 eV at 0, 0.01 eV at −1, 0.02 eV at −2 and 0.01 eV at −3.", "The following capture's numbers are only for information, and aren't settled, since one of its two states isn't counted as stable. At a charge of 0 the defect can capture an electron from the conduction-band bottom, which frees 0.77 eV. The atoms then move, by 7.5 amu^½ Å in mass-weighted distance, and give 0.84 eV to phonons, which is more than that, so it gives off no light. Of that relaxation, 0.03 eV is the correction for the cell's size, mostly for the ions' polarisation beyond it. The motion and its forces are only those within the cell. By the forces that set off that motion, the phonons' mean energy is 16 meV, and so the Huang–Rhys factor is 52. The two states' parabolas cross 0.00 eV up, which is the classical barrier to capture without light. Any error in HSE06's gap passes into these energies. This capture is at the level (0/−1), 0.67 eV above the valence-band top and 0.77 eV below the conduction-band bottom. That isn't among the levels above, since the state at a charge of 0 misses being stable by 0.12 eV where it comes nearest. In that state, with one unpaired electron and 38% of the atoms' spin on one Al, it has 3 Al at 1.90 to 1.94 Å, where Sb had 4 Al at 2.65 Å, and lies 0.7 Å off the site."]}, "run_times": {"this_property": ["Our DFT code, r²SCAN single point, 2 runs (8 atoms): 6 s (54 k-points) and 7 s (256 k-points) on 4 vCPUs (AMD EPYC).", "Our DFT code, r²SCAN single point with band energies, 3 runs (8 atoms): from 5 s (54 k-points, bands at 4 k-points) to 6 s (5×5×5 k-mesh, bands at 4 k-points) on 4 vCPUs (AMD EPYC), summing to 17 s.", "Our DFT code, HSE06 single point with band energies (8 atoms, 5×5×5 k-mesh, bands at 1 k-point): 32 s on 16 vCPUs (AMD EPYC).", "Our DFT code, r²SCAN DFPT Γ-point phonons, permittivity and Born charges with their ground state (8 atoms, 5×5×5 k-mesh, 5×5×5 k-mesh for the density and further k-points of its own for the field's response): 25 s on 16 vCPUs (AMD EPYC).", "pydefect, finite-size charge corrections, 25 runs: 2 to 3 s each on 4 vCPUs, summing to 53 s.", "Its runs, timed or not, include those on the perfect crystal, and the semilocal search for the defect's structures."]}}